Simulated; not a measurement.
{"formula": "InGa2N3", "space_group": "Cmc2_1", "property": "point defect", "of": {"defect": "interstitial N"}, "method": {"name": "HSE06 supercell at one k-point, with the atoms held where r²SCAN left them after a search in PBEsol, and corrected for its size", "program": "VASP 6.6.1, with our DFT code for the band gap and the permittivities, and pydefect 0.10.1 for the correction", "known_error": "This sort of defect wasn't checked systematically, but donors' levels deeper than 0.1 eV were 0.3 eV from measured ones on average, and anion vacancies' 0.5 eV."}, "notes": ["Charges from +3 to −3 were calculated, in a supercell of 72 atoms whose images lie 9.9 Å apart. There, at one mean-value k-point, away from Γ, VASP relaxed 24 defect structures with PBEsol, and then, with r²SCAN, the best at each charge that the defect held. A relaxation stops, often at its first step in the second functional, once it is predicted to gain under 4 meV more in the first or 8 meV in the second, and that gain is counted. One that runs out of steps may have up to 50 meV left. The size correction (after Kumagai and Oba) uses a static permittivity of 10.6 to 12.0 by axis.", "Each charge's spin was chosen at a k-point that splits degenerate levels, and in PBEsol unless another came close there, so a higher one may be the true one. Only its likeliest places were calculated, so a lower one may have been missed. Only the nearest neighbours are listed, so longer bonds may be left out.", "The remaining notes are on the crystal's structure and ground state.", "The gap in r²SCAN is typically 20 to 30% too narrow, by our tests."], "caution": "Some of these results are doubtful; see the notes after them.", "values": {"host_band_gap_eV": 2.16, "stable_charges": [2, 1, 0], "transition_levels": [{"charges": "+2/+1", "above_valence_band_eV": 0.39, "below_conduction_band_eV": 1.78}, {"charges": "+1/0", "above_valence_band_eV": 1.7, "below_conduction_band_eV": 0.46}]}, "structure": {"cell": {"a": 9.919, "b": 5.72, "c": 5.335}, "sites": [["In", "4a", 0, 0.1751, 0], ["Ga", "8b", 0.1705, 0.3366, 0.4968], ["N", "4a", 0, 0.1926, 0.5935], ["N", "8b", 0.1804, 0.3467, 0.1304]], "relaxed_in": "r²SCAN", "starting_structure": "a calculated one from the Materials Project"}, "ground_state": {"method": "r²SCAN", "program": "our DFT code", "energy_above_hull_meV_per_atom": 12, "magnetic_order": "none"}, "notes_on_the_results": {"notes": ["VASP then ran HSE06 on five of the defect's structures and on the perfect cell, with the atoms held. Those are the states that were stable in r²SCAN or might become so, and the hybrid hasn't tested any other charge. The valence-band top is the perfect cell's highest level, moved by r²SCAN's step from its k-point to the true top, and the gap of 2.2 eV is HSE06's by our DFT code.", "As the Fermi level rises through the gap, the defect's charge goes from +2 to +1, then 0. (+2/+1) lies 0.39 eV above the valence-band top and 1.78 eV below the conduction-band bottom. (+1/0) lies 1.70 eV above the valence-band top and 0.46 eV below the conduction-band bottom. No negative state was found to be stable in the gap (though the crossing (0/−1) lies only 0.42 eV inside the conduction band).", "Counting from the valence-band top, the study from r²SCAN's energies, in the same gap, has (+3/+2) at 0.03 eV; (+2/+1) at 0.43 eV; (+1/0) at 1.73 eV.", "At a charge of 0, with one unpaired electron and 54% of the atoms' spin on one N, it has 1 N at 1.36 Å. At a charge of +1, with two unpaired electrons and 75% of the atoms' spin on two N, it has 1 N at 1.30 Å. At a charge of +2, with one unpaired electron and 73% of the atoms' spin on two N, it has 1 N at 1.21 Å.", "At a charge of +3, HSE06 leaves a force of 2.6 eV/Å, net of any in the perfect cell, on an atom of a localised state that misses being stable by 0.10 eV, so that state might gain up to some tenths of an eV by relaxing."]}, "run_times": {"this_property": ["Our DFT code, r²SCAN single point (12 atoms, 72 k-points): 5 s on 4 vCPUs (Intel Xeon 6975P-C).", "Our DFT code, HSE06 single point (12 atoms, 90 k-points): 46 s on 16 vCPUs (AMD EPYC).", "Our DFT code, r²SCAN single point with band energies (12 atoms, 150 k-points, bands at 4 k-points): 10 s on 4 vCPUs (AMD EPYC 9R45).", "Our DFT code, r²SCAN DFPT Γ-point phonons, permittivity and Born charges with their ground state (12 atoms, 144 k-points, 576-point k-mesh for the density and further k-points of its own for the field's response): 6.2 min on 4 vCPUs (AMD EPYC).", "pydefect, finite-size charge corrections, 32 runs: 2 to 4 s each on 4 vCPUs, summing to 86 s.", "Its runs, timed or not, include those on the perfect crystal, and the semilocal search for the defect's structures."]}}